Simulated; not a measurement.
{"formula": "La3MnAlS7", "space_group": "P6_3", "property": "dielectric response", "method": {"name": "r²SCAN finite displacements for the vibrations and the Born charges, by forces and Berry phases, and HSE06 perturbation theory for the electronic permittivity, at 0 K, in its magnetic order", "program": "dft", "known_error": "In our tests of this method on magnetic insulators in which HSE06 gave a value, most of them with a U, the electronic permittivity was typically 5% from the measured one (12 crystals, whose mean errors reached 10%), and the static one typically 7% (15, many measured at room temperature, whose mean errors reached 21%)."}, "notes": ["The indices and the reflectance, at normal incidence, hold well below the gap and above the vibrations, and the polarisability is by Clausius and Mossotti's relation. A single permittivity is a mean over directions, and the single index and the reflectance follow from the mean electronic permittivity. The principal indices are listed lowest first, and the birefringence is their spread.", "Tensors have x along a and y in the plane of a and b, and a Born tensor is that of the atom at its site's listed position, with a row for each direction of the field. An element's sites are numbered in the structure's order.", "The listed frequencies are harmonic, at Γ and transverse, with each degenerate set given once. Stability away from Γ wasn't calculated.", "The static permittivity is for a cell that keeps its shape, so it leaves out any part from a piezoelectric strain.", "The remaining notes are on the crystal's structure and ground state.", "r²SCAN can choose the wrong magnetic order, or give one to a crystal that really has none."], "caution": "Some of these results are doubtful; see the notes after them.", "structure": {"cell": {"a": 10.261, "c": 6.064}, "sites": [["La", "6c", 0.1377, 0.3749, 0], ["Mn", "2a", 0, 0, 0.2813], ["Al", "2b", "1/3", "2/3", 0.4198], ["S", "2b", "1/3", "2/3", 0.7851], ["S", "6c", 0.0869, 0.2331, 0.5393], ["S", "6c", 0.1033, 0.5843, 0.2739]], "relaxed_in": "r²SCAN", "starting_structure": "a calculated one from the Materials Project"}, "values": {"static_permittivity": 18.4, "electronic_permittivity": 6.09, "ionic_permittivity": 12.3, "refractive_index": 2.47, "principal_refractive_indices": [2.466, 2.466, 2.469], "birefringence": 0.004, "reflectance_below_the_gap": 0.179, "electronic_polarisability_Å3_per_formula_unit": 41.5, "static_permittivity_tensor": [[16.1, 0, 0], [0, 16.1, 0], [0, 0, 23.1]], "electronic_permittivity_tensor": [[6.08, 0, 0], [0, 6.08, 0], [0, 0, 6.1]], "born_charges_e": [{"site": "La", "mean": 4.26, "tensor": [[3.68, -0.22, 0.32], [-0.14, 5.3, 0.55], [0.34, 0.19, 3.78]]}, {"site": "Mn", "mean": 2.25, "tensor": [[1.93, -0.02, 0], [0.02, 1.93, 0], [0, 0, 2.89]]}, {"site": "Al", "mean": 2.59, "tensor": [[2.39, 0.1, 0], [-0.1, 2.39, 0], [0, 0, 2.99]]}, {"site": "S1", "mean": -2.41, "tensor": [[-2.27, 0, 0], [0, -2.27, 0], [0, 0, -2.67]]}, {"site": "S2", "mean": -2.65, "tensor": [[-2.81, -0.07, 0.08], [-0.17, -2.25, -0.22], [-0.02, -0.18, -2.89]]}, {"site": "S3", "mean": -2.42, "tensor": [[-2.73, 0.3, 0.27], [0.37, -2.56, -0.23], [0.36, -0.17, -1.97]]}], "infrared_active_frequencies_cm-1": [53, 74, 78, 92, 129, 137, 145, 152, 157, 168, 195, 198, 205, 210, 221, 248, 256, 271, 295, 352, 423, 475], "permittivity_that_each_adds": [0.66, 0.12, 0.81, 0.05, 0.03, 3.07, 2.43, 0.53, 1.12, 0.21, 0.38, 0.03, 1.28, 0.0, 0.2, 0.77, 0.04, 0.15, 0.0, 0.01, 0.29, 0.14], "other_optical_frequencies_cm-1": [74, 82, 84, 87, 109, 123, 135, 150, 175, 176, 182, 189, 192, 212, 216, 234, 245, 253, 254, 272, 282, 353, 438, 479], "highest_polar_longitudinal_frequency_cm-1": 495}, "ground_state": {"method": "r²SCAN", "program": "dft", "energy_above_hull_meV_per_atom": 0, "magnetic_order": "antiferromagnetic"}, "notes_on_the_results": {"notes": ["Perturbation theory here doesn't take r²SCAN with spin, so the electronic permittivity is HSE06's, on the same structure. The field's k-mesh was a little too coarse. So HSE06's response is corrected by half of the change that PBEsol+U shows from that mesh to a converged one, since HSE06's electronic permittivity changed by about that share in our tests. Uncorrected, the mean electronic permittivity is 6.01.", "Of the 12.3 that the ions add to the mean permittivity, 3.07 comes from the vibration at 137 cm⁻¹ (kinetic energy 52% S and 43% Mn), 2.43 from that at 145 cm⁻¹ (52% S, 33% La and 11% Al) and 1.28 from that at 205 cm⁻¹ (73% S and 19% Mn). The lowest vibration that adds 0.1 or more is at 53 cm⁻¹ (77% La and 19% S), and adds 0.66. The polar vibrations' mean frequency, weighted by what each adds and taken over inverse squares, is 123 cm⁻¹.", "The lowest optical vibration's kinetic energy is 77% La and 19% S, and the highest one's 62% Al and 38% S.", "For comparison, the crystal was relaxed again and calculated wholly in PBEsol, with a U of 3.9 eV on Mn. Its volume there is 3.9% smaller. That gives a mean electronic permittivity of 7.38 and a static one of 18.8, with the lowest vibration at 54 cm⁻¹. That relaxation, and any run in PBEsol with phonons or Berry phases, count in this record's times, but not in its values.", "The remaining notes are on the crystal's structure and ground state.", "Without a U, the gap in r²SCAN of a compound with moments on an open d shell can be several times too narrow."]}, "run_times": {"this_property": ["r²SCAN finite-difference Γ-point phonons with their ground state (24 atoms, 45 k-points, spin-polarised): 28 min on 16 vCPUs (AMD EPYC).", "r²SCAN single point with Berry-phase polarisation, 25 runs (24 atoms, 45 k-points, spin-polarised): 1.8 to 3.0 min each on 16 vCPUs, summing to 63 min.", "HSE06 single point (24 atoms, 12 k-points, spin-polarised): 76 s on 16 vCPUs (AMD EPYC).", "HSE06 DFPT permittivity and Born charges with their ground state (24 atoms, 12 k-points, spin-polarised): 23 min on 32 vCPUs (AMD EPYC).", "PBEsol+U single point (24 atoms, 36 k-points, spin-polarised): 33 s on 4 vCPUs (AMD EPYC).", "PBEsol+U single point, 2 runs (24 atoms, spin-polarised): 28 s (112 k-points) and 32 s (96 k-points) on 16 vCPUs (AMD EPYC).", "PBEsol+U single point with band energies, 6 runs (24 atoms, spin-polarised): from 32 s (96 k-points, bands at 31 k-points) to 1.8 min (112 k-points, bands at 31 k-points) on 16 vCPUs, summing to 5.8 min.", "PBEsol+U DFPT permittivity and Born charges with their ground state, 2 runs (24 atoms, spin-polarised): 1.9 min (12 k-points) and 11 min (45 k-points, 96-point k-mesh for the field's response in a reduced basis) on 16 vCPUs.", "PBEsol+U relaxation (24 atoms, 36 k-points, spin-polarised, 6 steps): 31 s on 16 vCPUs (AMD EPYC).", "PBEsol+U DFPT Γ-point phonons, permittivity and Born charges with their ground state (24 atoms, 45 k-points, 288-point k-mesh for the field's response in a reduced basis, spin-polarised): 30 min on 32 vCPUs (Intel Xeon).", "Together these used 59 vCPU-hours."]}}